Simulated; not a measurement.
{"material": "amorphous La₈₅Ta₉Hf₆ oxide", "nominal_atomic_percent": {"Hf": 2.29, "La": 32.44, "O": 61.83, "Ta": 3.44}, "how_its_cells_were_made": "The learned potential PET-MAD-S 1.6 cooled 6 melts of about 100 atoms (starting temperature 3500 to 4200 K) at 79 to 730 K/ps, with its pressure corrected to DFT's, to 45% of their starting temperature, and then to 300 K in a few ps. VASP, in r²SCAN+rVV10 without spin, then relaxed each glass's atoms and volume at 0 K. Springs kept the hot anions from pairing. So fast a quench leaves more disorder than a real glass has, and the composition may really crystallise or unmix.", "cell": "Number 6 of 6. One cell's values scatter about the glass's.", "atoms_in_the_cell": {"Hf": 2, "La": 32, "O": 62, "Ta": 4}, "structure": {"method": "A learned potential's quench, last relaxed in r²SCAN+rVV10 by our DFT code.", "cubic_cell_side_angstrom": 11.849, "positions_angstrom": {"Hf": [[5.54, 2.92, 7.25], [3.58, 1.72, 3.88]], "La": [[11.2, 4.69, 10.98], [11.28, 8.21, 1.07], [6.46, 10.99, 5.6], [6.35, 5.91, 5.57], [2.4, 10.24, 10.07], [3.51, 8.48, 7.17], [3.08, 2.3, 11.7], [4.21, 8.3, 3.51], [2.51, 6.73, 11.22], [2.72, 0.77, 7.03], [5.53, 0.09, 1.55], [8.9, 4.35, 7.73], [0.04, 2.25, 5.17], [11.74, 1.27, 10.11], [7.38, 2.71, 11.1], [8.81, 0.71, 7.79], [8.98, 7.56, 10.06], [9.05, 11.09, 11.54], [5.64, 5.91, 9.3], [0.97, 4.79, 2.41], [0.75, 7.91, 4.55], [7.8, 2.37, 4.1], [5.46, 0.23, 9.39], [2.8, 4.78, 5.34], [8.77, 8.25, 6.42], [5.37, 8.69, 11.76], [11.46, 10.35, 7.7], [2.49, 4.14, 8.66], [8.48, 5.59, 1.72], [1.91, 10.92, 1.72], [10.27, 10.91, 4.15], [0.06, 6.87, 7.92]], "O": [[2.39, 0.45, 4.7], [7.64, 0.59, 10.08], [9.78, 6.5, 0.15], [9.39, 9.88, 2.03], [4.08, 7.85, 9.73], [10.93, 9.19, 5.65], [10.16, 8.42, 8.22], [6.99, 3.64, 6.03], [8.21, 1.58, 1.62], [10.25, 6.2, 6.16], [11.0, 0.33, 6.2], [9.69, 3.83, 2.94], [9.26, 3.66, 0.29], [10.21, 11.51, 9.31], [4.35, 6.88, 1.21], [7.47, 6.44, 7.63], [4.57, 10.67, 10.95], [1.39, 8.87, 8.28], [6.73, 3.65, 8.91], [1.26, 11.84, 8.66], [9.82, 2.63, 9.02], [1.55, 2.97, 6.82], [2.71, 9.03, 5.03], [5.4, 8.07, 5.6], [10.53, 0.87, 0.3], [4.63, 4.89, 7.19], [5.32, 1.64, 11.52], [8.29, 5.72, 4.26], [1.31, 3.09, 10.3], [2.21, 3.15, 3.76], [0.3, 9.6, 2.91], [3.25, 4.19, 1.37], [3.37, 1.05, 1.93], [6.12, 10.26, 3.32], [8.29, 0.45, 5.04], [4.03, 10.76, 7.82], [6.82, 7.17, 10.82], [11.77, 3.15, 1.05], [10.72, 1.31, 3.16], [3.88, 4.87, 10.42], [7.04, 7.63, 2.26], [10.16, 9.17, 11.18], [0.65, 6.12, 0.57], [4.2, 2.49, 5.72], [6.33, 4.49, 1.08], [1.98, 6.54, 6.58], [5.62, 1.3, 3.61], [10.11, 5.7, 9.18], [7.92, 10.32, 7.22], [4.95, 5.24, 3.67], [1.12, 5.81, 9.62], [6.38, 1.05, 7.25], [9.79, 3.48, 5.59], [0.21, 4.67, 4.7], [8.29, 9.43, 4.42], [7.05, 10.14, 0.82], [1.57, 9.0, 0.05], [10.79, 6.42, 3.14], [3.93, 9.9, 1.82], [4.06, 2.11, 8.59], [1.77, 0.27, 11.49], [2.36, 6.48, 3.52]], "Ta": [[10.16, 5.16, 4.57], [4.75, 5.16, 1.81], [7.63, 9.34, 2.59], [10.11, 2.26, 1.58]]}}, "density": {"method": "The volume that VASP's r²SCAN+rVV10 gave after the learned potential's quench.", "known_error": "It was 4% from the measured density (root mean square) in 45 oxide glasses and dense films.", "g_per_cm3": 6.51}, "thermal_conductivity": {"method": "Calculated by the harmonic theory of Allen and Feldman, in r²SCAN+rVV10 without spin, by our plane-wave PAW DFT code. That relaxed the cell's atoms again at its volume, to 0.003 eV/Å, and found its force constants by perturbation theory, at 500 eV and Γ. They were interpolated to 4×4×4 wavevectors, with the long-ranged forces of the Born charges. A mode's diffusivity sums its couplings to the others by the heat flux, and we gave that sum's delta function a Gaussian's standard deviation of 0.83 meV, which is four spacings of the lower half of the modes. The modes have Bose–Einstein statistics, and the structure is frozen at every temperature. Anharmonicity, the long free paths of sound waves, any electrons' heat and a film's interfaces are left out.", "known_error": "It usually reads low, and it failed its check on films. For about 55 bulk oxide glasses at room temperature, it gave a median 0.8 of the measured value, and 0.65 to 1.1 for eight in ten. About a quarter of those were measured as diffusivities, which we multiplied by our own heat capacities. For 19 oxide and nitride films the median was 0.8 too, but that range was 0.5 to 1.6, and it predicted the changes between one laboratory's films no better than assuming none. In–Zn and In–Ga–Zn oxides read 0.45 to 0.75, and no oxide of Hf or Zr could be checked. Other temperatures are nearly unchecked, and the cold values can be much lower still, as Si₃N₄'s was at 100 K.", "cautions": ["Some of these results are doubtful; see the notes after them."], "at_300_k_w_per_m_k": 0.689, "along_x_y_and_z_at_300_k_w_per_m_k": [0.669, 0.682, 0.716], "by_temperature_w_per_m_k": {"100 K": 0.412, "150 K": 0.532, "200 K": 0.608, "250 K": 0.656, "300 K": 0.689, "400 K": 0.726, "500 K": 0.746, "600 K": 0.757}, "notes_on_the_results": {"cautions": ["In this cell, some interpolated modes away from Γ are imaginary, and are left out."]}}, "dielectric_response": {"method": "Perturbation theory in r²SCAN+rVV10 by our DFT code, on a shifted 2×2×2 mesh, with the ions' part from the harmonic modes at Γ. One soft mode can dominate that part in a cell.", "known_error": "These weren't themselves checked against measurements. In 356 oxide cells both constants were a median 2% above those of a method in VASP, whose static constant erred by about 25% against measured oxides. That one was 1.6 to 1.8 times too high for five of nine films with much La or Zr, and only 0.4 to 0.6 of the four highest measured constants, those of Nb₂O₅, SrTa₂O₆, LaLuO₃ and a bismuth borate.", "electronic_dielectric_constant": 4.19, "static_dielectric_constant": 28.9, "mean_born_charges_e": {"Hf": 4.66, "La": 4.08, "O": -2.6, "Ta": 5.35}}, "notes_on_the_results": {"remarks": ["2 of the 6 melts showed Bragg peaks at first, and ended amorphous only when cooled again, faster."]}, "run_times": ["r²SCAN+rVV10 relaxation, perturbation theory with a field and Allen–Feldman sums in our DFT code (100 atoms): 725 s on 16 vCPUs (AMD EPYC)."]}